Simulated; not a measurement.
{"film": "amorphous In–Y oxide (In:Y = 5:1)", "defect": "one H in an oxygen vacancy", "series": "Single H atoms in oxygen vacancies in amorphous In–Y oxide (In:Y = 5:1), from site to site", "method": "Plane-wave PAW DFT in our DFT code, at the one k-point (¼, ¼, ¼) and at the film's own fixed lattice. r²SCAN found the structures, with the middle of a smooth cutoff at 330 eV in the searches and then at 540 eV. HSE06, DD-PBE0 and HISS are single points at those structures, at 510 eV. DD-PBE0 has 1/ε∞ = 0.248 of exact exchange, by the film's calculated ε∞, and HISS is a double range-separated hybrid. An even number of electrons was relaxed without spin, and then tested for a lower magnetic state in r²SCAN, but in the hybrids only at saddles with a narrow gap. \"HSE06, relaxed\" is no single point, but has each structure converged again in HSE06. At each charge DFT relaxed starting structures about the site, and for a full shell that stayed there a learned potential proposed more. The lowest form at the site was taken, which needn't be the lowest in the cell. Where hops were searched, it then settled, step by step, into any lower minimum that it reaches with its electrons kept, either over less than 0.2 eV or, if that minimum is no hop away, by a way no higher than its lowest hop. Values are for the settled form unless they say otherwise. Only forms with the H on metal were searched, and a hydroxyl beside trapped electrons may lie lower, as one did by 1.1 eV in r²SCAN in a cell of amorphous SnO₂. Further electrons count as the defect's if a metal within 4.2 Å of the H has a good share of them, so their trap may be a new bond beside it. Some starts at −1 moved metals, an O or the H by 1 to 3 Å to make room for one, and how fast such a form arises is unknown. The learned potential followed up only the first round of those starts, and only where that gave a new or lower form. A formation energy has the Fermi level at the conduction edge, counts O from ½O₂ and H from ½H₂ at rest, and has Kumagai and Oba's correction for a charge's images. A level (q/q′) is the Fermi level at which those charges tie. Levels are counted from the same method's conduction edge in the perfect cell, with its atoms at rest, so a negative one is in the gap and a positive one in the band. That edge is at Γ, from a 2×2×2 mesh. Electrons that spread over more than a quarter of the atoms are the band's, and give no value. Atoms' shares and charges, lengths and harmonic wavenumbers are r²SCAN's. A free energy adds the ideal gas and three modes for each atom that comes or goes, and no other change in the film's vibrations or edges. To see whether the glass itself had relaxed, each full shell's form was undone, with any missing O put back in the best of up to 25 holes. A form one hop away wasn't, and may include such a gain. It's the end of one of the lowest few hops, and others may end lower. A metal counts as bonded to O and to H within 2.65 and 2.45 Å for In and 2.95 and 2.7 Å for Y. A bond to O is broken or made if it passes that by 0.15 Å on both sides. Coordinates are in Å from the O, the vacant site, the H or the middle of two H.", "film's_making": "The film is modelled by 6 cubic and periodic cells of 150 atoms, with no surface and no hydrogen of their own. They're fully oxidised (In at +3, Y at +3), so no cation dopes them, and they have no carriers. A learned potential cooled each from a melt, at 30 K/ps from 1,900 to 700 K, at no pressure. Its cations began mixed at random, and cells so small can't show whether they would separate. 2 more of this film's cells were dropped for beginning to crystallise. r²SCAN relaxed the cells to zero pressure, though a cube keeps a shear stress, mostly of 1 to 2 GPa, and aged them: it put a vacancy (neutral, and +2) or a proton at each O, or a hydride beside each metal atom, relaxed, undid that and relaxed again, and kept forms that were over 0.04 eV lower with no O–O or metal–metal bond. A wider search can still find lower ones. A sputtered or ALD film isn't made so, and its structure may differ.", "known_errors": "A random sample of defects was repeated, across some tens of amorphous oxides of In or Sn with various other cations. At the same structures, 34 r²SCAN levels differed in VASP by 0.03 eV, and 70 formation energies by 0.05 (root mean squares; 2 and 4% of the gap). From each method's conduction edge, 136 levels lay on average 0.53 eV higher in r²SCAN than in the RPA with G₀W₀'s edge, and 0.38 higher in HSE06 (20 and 14% of G₀W₀'s gap). DD-PBE0's and HISS's differed from the RPA's by 2 and 4% of it (root mean squares), though their gaps are 19 and 23% wider. None of those was a one-electron level, or that of a hydroxyl's own search. The following tests are of the same methods in amorphous In–Ga–Zn oxides, and not in this film. At 34 sites r²SCAN's search was repeated with twice the effort and another seed. Of their 60 forms, 49 kept their energy within 0.05 eV. Seven came out lower, by up to 0.4 eV (about 30% of r²SCAN's gap), and four higher, by up to 0.75. Forms in five compositions were relaxed again in cells eight times as large, in r²SCAN at the lower cutoff and with no new search. Some bare vacancies then gave their electrons to the band, and fell by 0.4 to 1.5 eV (30% of r²SCAN's gap or more), so the small cell can hold forms that a film wouldn't. They were all three neutral ones whose filled level lay within 0.3 eV of the conduction edge, three of 13 from there to 0.7, and seven of nine at +1 within 0.6, but none of 13 deeper forms. With electrons kept at the defect, 39 levels moved by 0.05 eV (root mean square; 4% of that gap), and 81 formation energies by 0.06, but 20 others, in which more than five atoms move over 0.5 Å, by 0.18 (15%). Those tests were made before starts that rearrange the film were added at −1. With about twice the starts, that form's energy then stayed within 0.05 eV at 11 of 16 sites, fell at two, by up to 0.7 eV (about half of r²SCAN's gap), and rose at three, by up to 0.5. In cells eight times as large, 20 forms with two electrons trapped beside one H were relaxed again too. Five of the nine whose filled level lay over r²SCAN's conduction edge or within 0.3 eV of it gave them to the band, but none of 11 deeper ones. With their electrons kept, their levels moved by 0.05 eV (root mean square; 3% of r²SCAN's gap).", "lab_check": "Nothing that this method gives for defects in this film has been checked against measurements. Against six measured amorphous oxides with Sn or Mg, HSE06's gaps were on average 31% too narrow, and HISS's and DD-PBE0's 12 and 15% off (root mean squares). What follows is of the same method in oxides of In, Ga and Zn alone. We found no measured thermodynamic level or formation energy of this defect in an amorphous film, so those and their trends with composition are unchecked. In crystalline ZnO, r²SCAN makes H on an O site a shallow donor, as is observed. Five of hydrogen's harmonic wavenumbers in crystalline ZnO and In₂O₃ were 5.3% from measured ones in r²SCAN (root mean square, with the stretches' anharmonicity taken out), which just misses our bar of 5%. This defect's two were 8% low and 5% high. HSE06's gap of amorphous InGaZnO₄ is 21% under measured ones, and DD-PBE0's and HISS's are 8 to 9% over.", "cell": {"atoms": "In50 Y10 O90", "side_Å": 12.65, "film's_density_g/cm³": 6.63}, "site": "cell 4, site 81 (In4), an O that was chosen at random, apart from its cell's others", "that_O_in_the_perfect_film": {"its_metals_(and_how_many_O_each_has)": "In at 2.13 Å (5 O), In at 2.18 Å (5 O), In at 2.28 Å (6 O), In at 2.35 Å (6 O)", "Bader_charge_e": -1.29, "electron's_potential_energy_over_the_mean_at_O_eV": -0.31, "atoms_within_3.5_Å_xyz": "O 0.00 0.00 0.00; In 1.30 -1.55 0.66; In 0.97 1.16 -1.58; In 0.84 1.47 1.53; In -2.10 -1.06 -0.07; O 2.52 0.14 1.20; O 0.67 -2.61 -0.99; O -2.79 0.74 -0.82; O -0.84 2.67 1.21; O 1.62 2.62 -0.20; O -2.26 -0.80 2.03; O -0.04 0.19 -3.20; O -0.41 2.71 -2.09; O 0.36 0.63 3.38"}, "cell's_gap_eV": {"r²SCAN": 1.55, "HSE06": 2.44, "DD-PBE0": 3.12, "HISS": 3.29, "HSE06, relaxed": 2.51}, "calculated_static_permittivity_in_the_correction": 16.1, "charges": [{"charge": "+1", "starting_structures": "28", "hydrogen_is": "H on metal", "hydrogen": [{"nearest_O_Å": 2.715, "its_metals": "In at 1.88 Å (4 O), In at 2.24 Å (5 O)", "Bader_charge_e": -0.48}], "from_the_chosen_site_Å": 0.48, "film's_change": {"furthest_move": "In by 0.92 Å", "move_over_0.5_Å": "1 In", "bonds_made": "1 In–O"}, "atoms_within_3.5_Å_xyz": "H 0.00 0.00 0.00; In 1.34 -1.29 0.25; In 0.97 1.72 1.05; In -2.20 -1.01 -0.46; O 2.59 0.39 0.73; O 0.71 -2.29 -1.46; O -2.25 -0.60 1.61; O -2.57 0.84 -1.24; O -0.76 2.81 0.70; O 0.48 0.84 2.89; O 1.55 -2.13 2.09; O 1.73 2.90 -0.67", "H's_wavenumbers_cm⁻¹": [1317, 748, 557], "formation_energy_eV": {"r²SCAN": 3.32, "HSE06": 3.24, "DD-PBE0": 3.56, "HISS": 3.82, "HSE06, relaxed": 3.27}, "of_which_the_images'_correction_in_r²SCAN_eV": 0.1, "to_add_for_a_free_energy_eV": {"for its O, against 0.2 bar of O₂": {"100 °C": -0.38}, "for its H, against 0.05 bar of H₂": {"100 °C": 0.28, "250 °C": 0.39}, "note": "Those two gases can't be in equilibrium together. In H₂, water sets a far lower potential for O, which wasn't calculated."}}, {"charge": "0", "starting_structures": "11, of which 8 gave electrons to the conduction band", "hydrogen_is": "H on metal", "hydrogen": [{"nearest_O_Å": 2.498, "its_metals": "In at 1.81 Å (4 O), In at 2.08 Å (4 O)", "Bader_charge_e": -0.44}], "trapped_electrons": {"of_the_highest_filled_level": "In with 4 O has 20% (and gains 0.41 e), In with 5 O has 9% (and gains 0.19 e)", "closest_of_those_metals": "In–In at 3.45 Å, against 3.70 in the perfect film"}, "has_settled_at_another_O_site": {"its_metals_(and_how_many_O_each_has)": "In at 2.07 Å (5 O), In at 2.12 Å (6 O), In at 2.12 Å (5 O), In at 2.59 Å (6 O)", "Bader_charge_e": -1.29, "electron's_potential_energy_over_the_mean_at_O_eV": -0.11}, "from_the_chosen_site_Å": 1.36, "film's_change": {"furthest_move": "O by 3.36 Å", "move_over_0.5_Å": "4 O", "bonds_broken": "3 In–O", "bonds_made": "5 In–O"}, "trapped_electrons'_Kohn–Sham_level_eV": {"r²SCAN": 0.01, "HSE06": -0.41, "DD-PBE0": -1.05, "HISS": -0.88}, "formation_energy_eV": {"r²SCAN": 4.99, "HSE06": 4.85, "DD-PBE0": 4.86, "HISS": 5.26}}, {"charge": "−1", "starting_structures": "107, of which 48 gave electrons to the conduction band, 6 trapped their charge elsewhere in the film and 1 went to another place or bonding", "hydrogen_is": "H on metal", "hydrogen": [{"nearest_O_Å": 2.694, "its_metals": "In at 1.85 Å (4 O), In at 2.23 Å (5 O)", "Bader_charge_e": -0.47}], "trapped_electrons": {"of_the_highest_filled_level": "In with 4 O has 19% (and gains 0.68 e), In with 4 O has 15% (and gains 0.49 e)", "closest_of_those_metals": "In–In at 2.80 Å, against 3.52 in the perfect film"}, "from_the_chosen_site_Å": 0.3, "film's_change": {"furthest_move": "O by 1.93 Å", "move_over_0.5_Å": "1 O and 3 In", "bonds_broken": "4 In–O and 2 Y–O", "bonds_made": "6 In–O"}, "atoms_within_3.5_Å_xyz": "H 0.00 0.00 0.00; In 0.83 0.92 -1.38; In 0.67 1.26 1.71; O 2.30 -0.09 1.40; O 0.46 -2.63 -0.63; In 1.40 -2.04 1.30; O 1.44 2.41 0.00; In -2.45 -1.43 0.03; O -1.12 2.33 1.29; O -2.83 0.42 -0.73; O -0.21 -0.01 -3.04; O -0.56 2.49 -1.89; O -2.60 -0.93 2.08", "H's_wavenumbers_cm⁻¹": [1300, 796, 659], "trapped_electrons'_Kohn–Sham_level_eV": {"r²SCAN": -0.62, "HSE06": -1.2, "DD-PBE0": -1.86, "HISS": -1.76, "HSE06, relaxed": -1.15}, "formation_energy_eV": {"r²SCAN": 4.85, "HSE06": 4.61, "DD-PBE0": 4.31, "HISS": 4.79, "HSE06, relaxed": 4.56}, "of_which_the_images'_correction_in_r²SCAN_eV": 0.05, "to_add_for_a_free_energy_eV": {"for its O, against 0.2 bar of O₂": {"100 °C": -0.38}, "for its H, against 0.05 bar of H₂": {"100 °C": 0.29}, "note": "Those two gases can't be in equilibrium together. In H₂, water sets a far lower potential for O, which wasn't calculated."}}], "level_(+1/−1)_from_the_conduction_edge_eV": {"r²SCAN": 0.76, "HSE06": 0.68, "DD-PBE0": 0.37, "HISS": 0.48, "HSE06, relaxed": 0.65}, "stable_charge_at_the_conduction_edge,_before_any_hop": {"r²SCAN": "+1", "HSE06": "+1", "DD-PBE0": "+1", "HISS": "+1", "HSE06, relaxed": "+1"}, "those_methods_agree_on_it": true, "formation_energy_of_this_site's_vacancy_with_no_H,_before_any_settling_elsewhere,_by_charge_eV": {"+2": {"r²SCAN": 3.17, "HSE06": 3.28, "DD-PBE0": 3.91, "HISS": 4.36, "HSE06, relaxed": 3.34}, "0": {"r²SCAN": 3.73, "HSE06": 3.49, "DD-PBE0": 3.51, "HISS": 3.94, "HSE06, relaxed": 3.48}}, "energy_of_filling_it_from_H₂,_for_each_H,_with_electrons_at_the_conduction_edge_eV": {"from charge 0 to +1": {"r²SCAN": -0.42, "HSE06": -0.24, "DD-PBE0": 0.05, "HISS": -0.12, "HSE06, relaxed": -0.2}, "from charge +2 to +1": {"r²SCAN": 0.15, "HSE06": -0.04, "DD-PBE0": -0.35, "HISS": -0.54, "HSE06, relaxed": -0.07}}, "repeats": [{"method": "Exact exchange with RPA correlation in our DFT code, on r²SCAN's orbitals, with a screening cutoff of 200 eV and at the same k-point and structures. The program warns of so coarse a mesh, but in one InGaZnO₄ cell a 2×2×2 one moved a level and two barriers by under 0.01 eV (about 1% of a barrier). The gap and the edge are G₀W₀'s, on r²SCAN, with a 2×2×2 mesh and a screening cutoff of 100 eV, and the images' correction is r²SCAN's.", "cell's_gap_eV": 2.72, "level_(+1/−1)_from_the_conduction_edge_eV": 0.34}], "notes": ["At charge 0, in relaxed HSE06, the electrons lie in the conduction band, so there is no value.", "At charge 0, in r²SCAN and HSE06, the highest filled level lies over the conduction edge or within 0.6 eV of it, so in a larger cell the band may take its electrons.", "At charge 0, the program warns of gap_may_close in relaxed HSE06.", "At charge 0, relaxing in HSE06 led to another structure, with a move of 2.3 Å, so that has no value.", "At charge −1, a start whose charge was trapped further off, and so doesn't count as this defect's, lay 0.6 eV lower in the search."], "note_on_the_runs": "A run of rough relaxations has up to four, with the time of all and the steps of the longest.", "run_times": ["rough r²SCAN relaxations of a search, in our DFT code, 69 runs (150 atoms): 66 to 1,685 s each on 4 vCPUs (AMD EPYC, AMD EPYC 9755, Intel Xeon).", "relaxations with a learned potential, and not DFT, 2 runs (150 atoms): 4 to 6 s each on one shared H100.", "r²SCAN relaxation and single point, in our DFT code, 5 runs (150 atoms): 268 to 1,019 s each on 8 vCPUs (AMD EPYC, AMD EPYC 9755, Intel Xeon).", "single points in HSE06, DD-PBE0, HISS, with the search for lower states, in our DFT code, 5 runs (150 atoms): 52 to 125 s each on one H100.", "HSE06 relaxation and single point, in our DFT code, 5 runs (150 atoms): 20 to 79 s each on one H100.", "r²SCAN force constants by finite differences, in our DFT code, 3 runs (150 atoms): 133 to 377 s each on 8 vCPUs (AMD EPYC, Intel Xeon).", "the molecule O₂ in each method, in our DFT code (2 atoms): 44 s on one H200.", "the molecule H₂ in each method, in our DFT code (2 atoms): 56 s on one H200.", "single point with r²SCAN, then GW, in our DFT code (150 atoms): 38 s on one H100.", "single point with r²SCAN, then the RPA, in our DFT code, 2 runs (150 atoms): 81 to 85 s each on one H100.", "single points in r²SCAN, HSE06, DD-PBE0, HISS, with the search for lower states, in our DFT code (150 atoms): 124 s on one H100.", "single points in HSE06, with the search for lower states, in our DFT code (150 atoms): 35 s on one H100."]}